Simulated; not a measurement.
{"formula": "BiMn2O5", "space_group": "Pbam", "property": "relaxed structure and ground state", "method": {"name": "AM05", "program": "VASP 6.6.1", "in_general": "The crystal is relaxed with density functional theory in VASP, a plane-wave PAW code, using AM05, a GGA functional, with spin. DFT starts from a learned potential's guess (PET-MAD or PET-OMat) where that lies near the starting structure, and from the starting structure too where the guess goes far. A few collinear magnetic orders are tried wherever a moment survives, and the relaxation keeps the starting symmetry unless such an order lowers it. All this is at 0 K, for perfectly ordered crystals, without zero-point energy, spin–orbit coupling, a Hubbard U or long-range dispersion forces. VASP gives the energies, forces and stresses, and our own optimiser moves the atoms and the cell, with the stress corrected for the finite cutoff.", "caveats": ["Spin–orbit coupling, which is left out, may narrow or close this gap. In our tests on 266 insulators with bismuth, pooled over methods from PBE and r²SCAN to hybrids and G₀W₀, it took 0.45 eV off the gap in the median, and up to 1.7."]}, "caution": "Some of these results are doubtful; see the notes after them.", "values": {"volume_Å3_per_atom": 11.33, "density_g_per_cm3": 7.31, "band_gap_eV": 0.69, "least_direct_gap_eV": 0.71, "magnetic_order": "antiferromagnetic", "net_spin_moment_μB_per_formula_unit": 0.0, "largest_atomic_spin_moment_μB": 2.91}, "structure": {"cell": {"a": 7.46, "b": 8.537, "c": 5.692}, "sites": [["Bi", "4g", 0.1528, 0.3307, 0], ["Mn", "4e", 0, 0, 0.2608], ["Mn", "4h", 0.0987, 0.6468, 0.5], ["O", "4f", 0, 0.5, 0.2854], ["O", "4g", 0.1551, 0.0529, 0], ["O", "4h", 0.1497, 0.07, 0.5], ["O", "8i", 0.1071, 0.797, 0.2551]], "relaxed_in": "AM05", "starting_structure": "a measured one from the Crystallography Open Database", "before_relaxation": {"space_group": "Pbam", "cell": {"a": 7.54, "b": 8.534, "c": 5.766}, "sites": [["Bi", "4g", 0.1597, 0.3357, 0], ["Mn", "4e", 0, 0, 0.262], ["Mn", "4h", 0.093, 0.646, 0.5], ["O", "4f", 0, 0.5, 0.281], ["O", "4g", 0.147, 0.075, 0], ["O", "4h", 0.147, 0.082, 0.5], ["O", "8i", 0.114, 0.824, 0.25]]}}, "measured": ["Measured at an unlisted temperature: a = 7.540 Å, b = 8.534 Å and c = 5.766 Å (Niizeki and Wachi, Zeitschrift für Kristallographie 127, 173, 1968; COD 9008146). The relaxed volume is 2.3% smaller. In the measured cell, the relaxed fractional coordinates put every atom within 0.24 Å of its measured place. One Mn atom's 5 nearest O in the measured crystal lie at a mean of 2.01 Å, and in the relaxed one the same atoms lie at a mean of 1.92 Å. Either the calculation or the measurement may be at fault, since published coordinates are often much less sure than the cell."], "notes_on_the_results": {"notes": ["Relaxed BiMn₂O₅: space group Pbam, 32 atoms in the primitive cell, 11.33 Å³ per atom, 7.31 g/cm³", "Neighbours: Bi has 8 O at 2.32 to 2.66 Å. Mn1 has 6 O (2 at 1.86, 2 at 1.91 and 2 at 1.94 Å) [MnO₆ octahedron, angles 80 to 97°]. Mn2 has 5 O (2 at 1.89, 2 at 1.90 and 1 at 1.99 Å) [MnO₅ square pyramid]. O1 and O2 have 2 Mn at 1.90 to 1.94 Å (100° apart) and 2 Bi at 2.37 to 2.46 Å. O3 has 3 Mn (2 at 1.86 and 1 at 1.99 Å). O4 has 2 Mn at 1.89 and 1.91 Å (126° apart) and 2 Bi at 2.32 and 2.66 Å. The shortest Mn–Mn distance is 2.72 Å, Bi–Mn 3.32 Å and Bi–Bi 3.68 Å.", "DFT ends in this structure both from the starting structure and from a learned potential's guess.", "Elemental O couldn't be calculated in AM05, so there is no formation energy.", "Magnetism: antiferromagnetic, with no net moment. Spins are parallel out to 2.72 Å, and opposed in all of the Mn2–Mn2 pairs at 2.91 Å and in all of the Mn1–Mn1 pairs at 2.97 Å. The moments within atomic spheres, whose radii are about 0.4 of each atom's shortest bond and so grow with it, are Mn1 ±2.18; Mn2 ±2.91 and ±2.87 μB.", "This is the lowest state found from 33 collinear starts. On the structure relaxed from parallel spins, rougher runs with fewer k-points give the states these energies in meV per Mn, by the share of pairs that are opposed: this order (none of Mn1–Mn1 at 2.77 Å, all of Mn2–Mn2 at 2.92 Å, all of Mn1–Mn1 at 2.97 Å, all of Mn1–Mn2 at 3.58 Å and half of Mn2–Mn2 at 4.13 Å), −68; none of Mn1–Mn1 at 2.77 Å, all of Mn2–Mn2 at 2.92 Å, none of Mn1–Mn1 at 2.97 Å, all of Mn1–Mn2 at 3.58 Å and half of Mn2–Mn2 at 4.13 Å, −64; all of Mn1–Mn1 at 2.77 Å, all of Mn2–Mn2 at 2.92 Å, none of Mn1–Mn1 at 2.97 Å, half of Mn1–Mn2 at 3.58 Å and none of Mn2–Mn2 at 4.13 Å, −55; parallel, 0. With each relaxed and with the full k-points, this state lies 83 meV per Mn below parallel spins. The list leaves out further states, from −55 up. In the list, the state at 0 is a metal.", "This order shifts atoms by up to 0.01 Å, which is averaged out in the structure above.", "Band gap (AM05): 0.69 eV, indirect. The least direct gap is 0.71 eV. That is in the zone of the magnetic cell, which is twice as large as the crystal's primitive cell and folds its bands. Spin–orbit coupling, which is left out, may narrow or close this gap. In our tests on 266 insulators with bismuth, pooled over methods from PBE and r²SCAN to hybrids and G₀W₀, it took 0.45 eV off the gap in the median, and up to 1.7."]}, "run_times": {"this_calculation": ["The learned potential PET-OMat, first guess at the structure, which DFT may not use (32 atoms): 13 s on 4 vCPUs (AMD EPYC).", "VASP, AM05 single point, 43 runs (spin-polarised): from 3.6 min (32 atoms, 48 k-points, light settings) to 76 min (64 atoms, 36 k-points) on 32 vCPUs, summing to 12 h.", "The learned potential PET-OMat, finite-difference Hessian to precondition DFT's relaxation, 9 runs: from 9 s (32 atoms) to 25 s (64 atoms) on 4 vCPUs, summing to 2.8 min.", "VASP, AM05 relaxation, 9 runs (spin-polarised): from 20 min (32 atoms, 60 k-points, 4 steps) to 3.6 h (64 atoms, 36 k-points, 8 steps) on 32 vCPUs, summing to 15 h.", "VASP, AM05 single point with band energies (64 atoms, 36 k-points, bands at 69 k-points, spin-polarised): 4.7 h on 32 vCPUs (AMD EPYC).", "Together these used 1000 vCPU-hours."]}}